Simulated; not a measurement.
{"formula": "Hf3Mn2Co7", "space_group": "R-3m", "property": "electric field gradients and quadrupole couplings", "method": {"name": "r²SCAN", "program": "dft", "known_error": "In our tests on 74 crystals, none a known magnet or with a U, 83 quadrupole couplings lay typically 10% from the measured ones, but small ones can be far off, and in four salts with nearly degenerate d orbitals Fe's Mössbauer splittings were mostly 1.6 to 3 times too large."}, "notes": ["The gradients are for atoms at rest. Vzz is the tensor's principal value of largest size. A coupling is the size of eQVzz/h, for the isotope's tabulated quadrupole moment Q (Stone, IAEA, INDC(NDS)-0833, 2021). A site's number counts its element's sites in the structure's order.", "Spin–orbit coupling is left out, which can move the gradients at and beside Hf. In our tests it moved some heavy elements' by next to nothing, and Bi's in Bi₂Se₃ by over half.", "The gradients are those of the magnetic state, whose order, uneven filling of the orbitals or slight distortion can give a site a gradient or an asymmetry that the structure's symmetry forbids. Where it makes a site's atoms differ, the largest is given. An NQR line leaves out the hyperfine field of that order, which would split it.", "The remaining notes are on the crystal's structure and ground state.", "r²SCAN puts the magnetic metals Cr, Fe and Co too low in energy beside many of their compounds, so one that has been made can seem unstable, most of all where that element is among its competing phases.", "r²SCAN can give a metal moments that are too large, or that the real one lacks, and can choose the wrong order."], "caution": "Some of these results are doubtful; see the notes after them.", "values": {"sites": {"Hf1": {"Vzz_1e21_V_per_m2": 16.4, "asymmetry": 0.0, "isotope": "177Hf", "quadrupole_coupling_size_MHz": 1337, "highest_NQR_line_MHz": 286}, "Hf2": {"Vzz_1e21_V_per_m2": 4.46, "asymmetry": 0.0, "isotope": "177Hf", "quadrupole_coupling_size_MHz": 363, "highest_NQR_line_MHz": 77.9}, "Mn": {"Vzz_1e21_V_per_m2": -2.84, "asymmetry": 0.0, "isotope": "55Mn", "quadrupole_coupling_size_MHz": 22.7, "highest_NQR_line_MHz": 6.8}, "Co1": {"Vzz_1e21_V_per_m2": -1.53, "asymmetry": 0.0, "Vzz_axis": "along c", "isotope": "59Co", "quadrupole_coupling_size_MHz": 15.6, "highest_NQR_line_MHz": 3.33}, "Co2": {"Vzz_1e21_V_per_m2": 4.6, "asymmetry": 0.76, "Vzz_axis": "at right angles to c", "isotope": "59Co", "quadrupole_coupling_size_MHz": 46.7, "highest_NQR_line_MHz": 9.39}}}, "structure": {"cell": {"a": 4.915, "c": 23.311}, "sites": [["Hf", "3a", 0, 0, 0], ["Hf", "6c", 0, 0, 0.1414], ["Mn", "6c", 0, 0, 0.3339], ["Co", "3b", 0, 0, 0.5], ["Co", "18h", 0.1647, 0.8353, 0.2475]], "relaxed_in": "r²SCAN", "starting_structure": "a calculated one from the Alexandria database"}, "ground_state": {"method": "r²SCAN", "program": "dft", "energy_above_hull_meV_per_atom": 100, "magnetic_order": "ferromagnetic"}, "notes_on_the_results": {"notes": ["By Löwdin's projections, Co1's d orbitals hold 7.73 electrons, and dxy + dx²−y² − (dxz + dyz)/2 − dz² is +0.09, with z along the axis of Vzz; Co2's d orbitals hold 7.81 electrons, and dxy + dx²−y² − (dxz + dyz)/2 − dz² is +0.04, with z along the axis of Vzz. These counts move charge from anions to cations, so they compare only between sites with like neighbours, and to about 0.03 electron. A positive imbalance makes Vzz more positive, but uneven p orbitals, which aren't counted, often outweigh it.", "At Hf1, Hf2 and Mn, a coarser mesh of k-points may change the gradient by up to a quarter, or by 0.04 × 10²¹ V/m² where it is small."]}, "run_times": {"this_property": ["r²SCAN single point with electric field gradients, 2 runs (12 atoms, spin-polarised): 33 s (500 k-points) and 84 s (1,323 k-points) on 16 vCPUs.", "r²SCAN single point (12 atoms, 500 k-points, spin-polarised): 40 s on 16 vCPUs (AMD EPYC).", "Together these used 42 vCPU-minutes."]}}